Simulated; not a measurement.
{"formula": "Fr2TlAs", "space_group": "Amm2", "property": "spin–orbit splittings at the band edges", "method": {"name": "r²SCAN with spin–orbit coupling", "program": "dft", "known_error": "In our tests on 11 semiconductors with no atom heavier than tellurium, r²SCAN's split-off energies were typically 5% under the measured ones (in Carrier and Wei, arXiv:cond-mat/0403409), while its gaps are usually too narrow, and its spin splittings have had only one test against measurement (Sakano et al., arXiv:1205.3005)."}, "notes": ["The bands, and so the gap, were made self-consistent with spin–orbit coupling, with no atom moved.", "Coordinates of k are in the reciprocal axes of the conventional cell.", "The remaining notes are on the crystal's structure and ground state.", "Nearly all the compounds of Fr from which the hull is built are copies of like elements' compounds, so a missing competing phase is likelier than usual."], "caution": "The crystal's structure or ground state is in some doubt; see the notes after the results.", "structure": {"cell": {"a": 4.435, "b": 5.745, "c": 13.928}, "sites": [["Fr", "2a", 0, 0, 0], ["Fr", "2b", 0.5, 0, 0.3033], ["Tl", "2a", 0, 0, 0.7012], ["As", "2b", 0.5, 0, 0.5795]], "relaxed_in": "r²SCAN+rVV10", "starting_structure": "a guess, made by putting other elements into another crystal's structure, with its cell estimated from like compounds, by learned potentials and a fit to DFT's volumes"}, "values": {"r²SCAN_gap_without_the_coupling_eV": 0.32, "r²SCAN_gap_with_the_coupling_eV": 0.25, "valence_top_at": "near k = (0.04, 0.52, 0.01)", "conduction_bottom_at": "near k = (0, 0.56, 0)", "valence_spin_splitting_meV": 130, "conduction_spin_splitting_meV": 130}, "ground_state": {"method": "r²SCAN+rVV10", "program": "dft", "energy_above_hull_meV_per_atom": 8, "magnetic_order": "none"}, "notes_on_the_results": {"notes": ["Without the coupling, neither edge is a threefold level that lies clear of the other bands, so no split-off energy is given.", "Spins at the valence edge: the band's two branches lie 135 meV apart. The edge is a valley away from the k-points at which time reversal makes them meet, so it has no linear coefficient. Of such points the band comes nearest to the edge at the zone-boundary point k = (0, 0.5, 0.5), 105 meV lower, near which its branches part by 2αk, with α of 0.40 eV Å along [0 2 3], 0.30 along [1 0 0], and next to nothing at right angles to both.", "Spins at the conduction edge: the band's two branches lie 133 meV apart, with their spins along [1 0 0]. The edge is a valley away from the k-points at which time reversal makes them meet, so it has no linear coefficient. Of such points the band comes nearest to the edge at the zone-boundary point k = (0, 0.5, 0.5), 124 meV higher, near which its branches part by 2αk, with α of 0.50 eV Å along [0 1 1], 0.25 along [1 0 0], and next to nothing at right angles to both.", "The remaining notes are on the crystal's structure and ground state.", "In r²SCAN+rVV10, a gap as narrow as this crystal's is often half the real one, or less."]}, "run_times": {"this_property": ["r²SCAN single point, 2 runs (4 atoms): 8 s (48 k-points) and 14 s (224 k-points) on 4 vCPUs (Intel Xeon).", "r²SCAN single point with band energies, 3 runs (4 atoms, 144 k-points): from 19 s (bands at 35 k-points) to 29 s (bands at 137 k-points) on 4 vCPUs (Intel Xeon), summing to 72 s.", "r²SCAN+SOC single point with band energies (4 atoms, 80 k-points, with a search for the band edges over many further k-points): 1.7 min on 16 vCPUs (Intel Xeon).", "Together these used 33 vCPU-minutes."]}}